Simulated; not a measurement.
{"formula": "SrHg2O2Cl2", "space_group": "P2_1/c", "property": "orbital make-up of the electronic states", "method": {"name": "r²SCAN, with Löwdin's projections of the states", "program": "our DFT code", "known_error": "In our tests on 61 crystals, our DFT code and VASP agreed within 0.05 eV on a centre and 1 point on a share nine times in ten, but another choice of orbitals often changes a share by 10 to 60% of itself, and typically moves a centre by 0.1 eV, or by 0.3 for an early metal's d and 0.7 for a metal's p."}, "notes": ["Our DFT code projects the states on free atoms' orbitals, made orthogonal by Löwdin's method, and our own script averages over energy, so counts and shares are approximate.", "A shell's centre is the mean energy of the middle 80% of its filled states, over all its element's atoms, and its marks are the means around their 10% and 90% points. Its count includes its share of the bonds, so a formally empty shell has one too.", "What a shell has below the lowest energy that is counted, as in the 2s bands of N, O and F, is left out, so its count can be short.", "Energies are from the valence-band top, and states are counted down to −12 eV, or −17 for Hg 5d. A shell may have gaps between its marks, so its centre is a mean and needn't be a level. Weight in a distant band can pull a mark far out, and the centre too.", "The shares of the highest filled and the lowest empty state are means over any states that are degenerate with them. Those within 0.3 eV can differ, since a flatter band nearby can outweigh that state.", "The empty d shell of Sr is projected on for the shares, and not for the counts.", "The d shell of Sr is wide enough to take in part of the neighbours' states, so its weight in the filled states can be too high.", "These states are calculated without spin–orbit coupling, which would split Hg 5d.", "The remaining notes are on the crystal's structure and ground state.", "The gap in r²SCAN is typically 20 to 30% too narrow, by our tests."], "caution": "Some of these results are doubtful; see the notes after them.", "values": {"filled_shells": {"Hg 5d": {"electrons_per_atom": 9.8, "centre_eV": -5.2, "lower_mark_eV": -6.2, "upper_mark_eV": -3.2}, "O 2p": {"electrons_per_atom": 5.1, "centre_eV": -2.09, "lower_mark_eV": -6.0, "upper_mark_eV": -0.4}, "Cl 3p": {"electrons_per_atom": 5.8, "centre_eV": -1.55, "lower_mark_eV": -3.2, "upper_mark_eV": -0.5}}, "shares_within_0.3_eV_of_the_valence_band_top_percent": {"O 2p": 48, "Cl 3p": 30, "Hg 5d": 15, "Sr 4d": 1, "the rest": 7}, "shares_within_0.3_eV_of_the_conduction_band_bottom_percent": {"O 2p": 23, "Hg 5d": 11, "Sr 4d": 3, "Cl 3p": 3, "the rest": 60}, "shares_of_the_highest_filled_state_percent": {"O 2p": 42, "Cl 3p": 34, "Hg 5d": 14, "Sr 4d": 1, "the rest": 9}, "shares_of_the_lowest_empty_state_percent": {"O 2p": 22, "Hg 5d": 11, "Sr 4d": 3, "Cl 3p": 1, "the rest": 62}}, "structure": {"cell": {"a": 8.297, "b": 7.104, "c": 11.599, "beta": 122.3}, "sites": [["Sr", "4e", 0.1525, 0.1236, 0.3754], ["Hg", "4e", 0.2331, 0.5628, 0.6054], ["Hg", "4e", 0.3968, 0.6695, 0.3657], ["O", "4e", 0.1521, 0.6826, 0.7289], ["O", "4e", 0.3268, 0.0768, 0.9975], ["Cl", "4e", 0.0925, 0.1776, 0.6273], ["Cl", "4e", 0.4572, 0.6028, 0.1136]], "relaxed_in": "r²SCAN", "starting_structure": "a calculated one from the Materials Project"}, "ground_state": {"method": "r²SCAN", "program": "our DFT code", "energy_above_hull_meV_per_atom": 0, "magnetic_order": "none"}, "notes_on_the_results": {"notes": ["The rest of the states lies in shells that aren't named, such as most elements' outer s, or in no orbital, as between the atoms. At the conduction-band bottom it is so large that the named shells are a poor description. Most metals' empty p shells aren't projected on, so their neighbours' counts and shares take in part of that weight."]}, "run_times": {"this_property": ["Our DFT code, r²SCAN single point with density of states, 2 runs (28 atoms, 36 k-points, 336-point k-mesh for the density of states): 79 s to 2.0 min each on 16 vCPUs (Intel Xeon).", "Of these, the runs added for the analysis of the shells used 32 vCPU-minutes.", "Of these, the runs added for the analysis of the band edges used 21 vCPU-minutes."]}}